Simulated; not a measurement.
{"formula": "IrPdSn2", "space_group": "Pmc2_1", "property": "Mössbauer parameters", "of": {"nucleus": "119Sn"}, "method": {"name": "r²SCAN", "program": "dft", "known_error": "In our tests its isomer shifts missed 27 measured ones by 0.12 mm/s on average, and its splittings were typically a quarter off, and too large for tin(II)."}, "notes": ["The parameters are for atoms at rest. Velocities are for the γ ray of 23.87 keV. The splitting has the sign of eQVzz, for the excited level's tabulated quadrupole moment Q of −132 mb (Stone, IAEA, INDC(NDS)-0833, 2021). A site's number counts its element's sites in the structure's order.", "The isomer shift is against CaSnO₃ or SnO₂, from the density at the nucleus by a straight line that is fitted to the measured shifts of 27 sites. How well it ranks similar crystals hasn't been tested.", "Spin–orbit coupling is left out, which can move the gradients at and beside Ir and Sn. In our tests it moved some heavy elements' by next to nothing, and Bi's in Bi₂Se₃ by over half."], "values": {"sites": {"Sn1": {"isomer_shift_mm_per_s": 1.8, "quadrupole_splitting_mm_per_s": 0.67, "Vzz_1e21_V_per_m2": -7.94, "asymmetry": 0.33, "Vzz_axis": "at 21° to its shortest bond (to Ir)"}, "Sn2": {"isomer_shift_mm_per_s": 1.65, "quadrupole_splitting_mm_per_s": -1.11, "Vzz_1e21_V_per_m2": 13.3, "asymmetry": 0.22, "Vzz_axis": "towards a neighbouring Pd"}}, "mean_isomer_shift_mm_per_s": 1.73}, "structure": {"cell": {"a": 4.005, "b": 6.708, "c": 5.771}, "sites": [["Ir", "2a", 0, 0.0314, 0], ["Pd", "2b", 0.5, 0.4595, 0.0122], ["Sn", "2a", 0, 0.3327, 0.3002], ["Sn", "2b", 0.5, 0.1554, 0.7147]], "relaxed_in": "r²SCAN", "starting_structure": "a guess, made by putting other elements into another crystal's structure, and relaxing or resizing it with learned potentials"}, "ground_state": {"method": "r²SCAN", "program": "dft", "energy_above_hull_meV_per_atom": 0, "magnetic_order": "none"}, "notes_on_the_results": {"notes": ["By Löwdin's projections, Sn1's valence shell holds 1.44 s and 2.58 p electrons, of which the p orbital along the axis of Vzz holds 0.90 electrons, and the two across it 0.84 each on average; Sn2's valence shell holds 1.42 s and 2.59 p electrons, of which the p orbital along the axis of Vzz holds 0.79 electrons, and the two across it 0.90 each on average. These counts move charge from anions to cations, so they compare only between sites with like neighbours, and to about 0.03 electron. In our tests an imbalance of under 0.2 electron followed the gradient poorly. In a few test crystals an s electron was worth about +3.6 mm/s of shift, and a p electron −0.4."]}, "run_times": {"this_property": ["r²SCAN single point with electric field gradients, 2 runs (8 atoms): 23 s (1,232 k-points) and 37 s (2,520 k-points) on 16 vCPUs (AMD EPYC).", "r²SCAN single point (8 atoms, 540 k-points): 43 s on 4 vCPUs (AMD EPYC).", "Together these used 19 vCPU-minutes."]}}